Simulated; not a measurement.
{"formula": "C14N4Cl4F6", "space_group": "P-1", "property": "effective masses", "method": {"name": "r²SCAN+rVV10 without spin–orbit coupling or phonons, as the bare bands' conductivity masses, averaged over each edge's carriers at 300 K", "program": "The DFT code and BoltzTraP2 26.3.1"}, "notes": ["A carrier's mass is the harmonic mean over directions.", "The distance to the next band is the least at one k-point, among the states within 0.1 eV of the edge.", "Values are capped at 50 mₑ. A heavier mass is only rough, and the interpolation's noise can make it far too light.", "Coordinates of k are in the reciprocal axes of the conventional cell.", "The remaining notes are on the crystal's structure and ground state.", "In a crystal of molecules, the gap in r²SCAN+rVV10 was typically 35 to 45% narrower than by G₀W₀ in our tests."], "structure": {"cell": {"a": 4.934, "b": 7.949, "c": 9.805, "alpha": 80.75, "beta": 83.27, "gamma": 77.14}, "sites": [["C", "2i", 0.0097, 0.4457, 0.4496], ["C", "2i", 0.0465, 0.2407, 0.2597], ["C", "2i", 0.06, 0.1319, 0.1436], ["C", "2i", 0.144, 0.6874, 0.5316], ["C", "2i", 0.1851, 0.4646, 0.3263], ["C", "2i", 0.3226, 0.7079, 0.4054], ["C", "2i", 0.3441, 0.5999, 0.3062], ["N", "2i", 0.1258, 0.7904, 0.629], ["N", "2i", 0.2038, 0.3595, 0.2308], ["Cl", "2i", 0.4419, 0.3798, 0.8415], ["Cl", "2i", 0.4908, 0.1323, 0.6169], ["F", "2i", 0.037, 0.0133, 0.8125], ["F", "2i", 0.0962, 0.774, 0.957], ["F", "2i", 0.3204, 0.0867, 0.0873]], "relaxed_in": "r²SCAN+rVV10", "starting_structure": "a measured one from the Crystallography Open Database"}, "values": {"electron_mass_mₑ": 4.9, "electron_masses_by_direction_mₑ": {"at 8° from a": 1.9, "at 11° from the normal to the ac plane": 12, "normal to the ab plane": "over 50"}, "electron_density_of_states_mass_mₑ": 6.3, "effective_density_of_conduction_states_at_300_K_per_cm3": 3.9e+20, "conduction_bottom_at": "Γ", "distance_to_the_next_conduction_band_eV": 1.21, "hole_mass_mₑ": 3.8, "hole_masses_by_direction_mₑ": {"at 10° from the normal to the ac plane": 1.5, "at 7° from a": 7.4, "normal to the ab plane": "over 50"}, "hole_density_of_states_mass_mₑ": 4.9, "effective_density_of_valence_states_at_300_K_per_cm3": 2.7e+20, "valence_top_at": "zone-boundary point k = (0.5, 0.5, 0.5)", "distance_to_the_next_valence_band_eV": 0.14}, "ground_state": {"method": "r²SCAN+rVV10", "program": "dft", "energy_above_hull_meV_per_atom": 135, "magnetic_order": "none"}, "notes_on_the_results": {"notes": ["Electrons, whose edge lies at Γ: 1.89 mₑ at 8° from a, 11.9 at 11° from the normal to the ac plane and 1900 normal to the ab plane, with a harmonic mean of 4.88. Their density-of-states mass, with all bands and valleys, is 6.28 mₑ. At the edge's own wavevector, the next band lies 1.40 eV higher. Among the states within 0.1 eV of the edge, that vertical distance falls to about 1.21 eV.", "Holes, whose edge lies at the zone-boundary point k = (0.5, 0.5, 0.5): 1.51 mₑ at 10° from the normal to the ac plane, 7.36 at 7° from a and 380 normal to the ab plane, with a harmonic mean of 3.75. Their density-of-states mass, with all bands and valleys, is 4.93 mₑ. At the edge's own wavevector, the next band lies 0.26 eV lower. Among the states within 0.1 eV of the edge, that vertical distance falls to about 0.14 eV."], "on_the_method": {"known_error": "We have no test on crystals of molecules or on bands as narrow as its electrons' and holes', whose masses depend strongly on the functional, and whose real carriers often hop as small polarons."}}, "run_times": {"this_property": ["r²SCAN+rVV10 single point with band energies, 5 runs (28 atoms, 24 k-points): from 7 s (bands at 28 k-points) to 27 s (bands at 320 k-points) on 16 vCPUs (AMD EPYC), summing to 92 s.", "BoltzTraP2, band interpolation and Boltzmann transport (28 atoms, 4 bands, 377 irreducible k-points): 5 s on 4 vCPUs (Intel Xeon).", "Together these used 25 vCPU-minutes."]}}